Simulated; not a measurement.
{"material": "amorphous Sn₅₄Zn₂₃Zr₁₄W₉ oxide", "family": "amorphous oxide semiconductors", "design": {"base": "Sn", "second": "Zr", "second_percent": 14, "third": "Zn", "third_percent": 23, "fourth": "W", "fourth_percent": 9}, "nominal_atomic_percent": {"O": 65.03, "Sn": 18.88, "W": 3.15, "Zn": 8.04, "Zr": 4.9}, "method": "One cell of this glass, which learned potentials quenched from the melt and DFT then relaxed. One cell's values scatter about the glass's. Springs kept the hot anions from pairing. So fast a quench leaves more disorder than a real glass has, and the composition may really crystallise or unmix. VASP then calculated the cells in r²SCAN+rVV10 at one k-point, without spin. A cell counts as relaxed if no force is over 0.15 eV/Å. A learned potential proposes how the ions follow a strain or a field, and directions in which it slides are pinned. That can leave one cell's modulus a fifth too high. The moduli are Voigt's averages, an upper bound. Neighbours are counted within 1.32 times the cation's usual distance to its three nearest anions, and their means are over the cations. The mean bond length averages each kind of bond's median. The formation energy is from the elements' crystals and molecules, whose runs had their own cutoff and k-meshes, with no correction. The electrons' responses are plain r²SCAN's. ε∞ is from our DFT code, by perturbation theory on a 3×3×3 mesh, with the cells as VASP had relaxed them. The ions' part of κ is VASP's, with Born charges from a finite field at one k-point. The spectrum is VASP's, of independent electrons on a 3×3×3 mesh, with the empty bands raised by HSE06's shift. Tauc's line is fitted where α is 30,000 to 200,000 per cm, and no gap is given where it ends well below the cells' lowest transitions. The index is at 633 nm, from our DFT code's ε∞, with that spectrum's dispersion.", "check_against_measurements": {"summary": "Against measurements on dense films and bulk glasses of oxides and oxynitrides, this method's mean error, and its root-mean-square error in a change, were: density 1% low and 5% (45 cases); Young's modulus 18% low and 21% (29 cases); index 1% high and 3% (34 cases); dielectric constant κ 3% low and 37% (76 cases); Tauc gap 13% low and 23% (31 cases, and 1 with no value). Over amorphous materials of all sorts, they were 1% high and 2% for 50 bond lengths, and 1% high and 13% for 53 coordination numbers. No formation energy or thermal conductivity was compared. Those cases had ε∞ from VASP's finite field at one k-point, so the index and κ with our DFT code's ε∞ haven't been compared with measurements.", "properties": {"density": {"bar": "met", "least_change_taken_as_resolved": "12%"}, "Young's modulus": {"bar": "missed, with an error in a change of 21% (23% among films), against a bar of 11% and 64% for predicting no change", "least_change_taken_as_resolved": "26%"}, "refractive index": {"bar": "missed, with an error in a change of 4.1% among films, against a bar of 3.5% and 19% for predicting no change", "least_change_taken_as_resolved": "7%"}, "dielectric constant κ": {"bar": "missed, with an error in a change of 37% (45% among films), against a bar of 15% and 90% for predicting no change", "least_change_taken_as_resolved": "57%"}, "mean bond length": {"bar": "missed, with an error in a change of 2.7% among films, against a bar of 2% and 22% for predicting no change", "least_change_taken_as_resolved": "4%"}, "mean coordination number": {"bar": "missed, with an error in a change of 13% (15% among films), against a bar of 10% and 69% for predicting no change", "least_change_taken_as_resolved": "17%"}}}, "atoms_in_the_cell": {"O": 65, "Sn": 19, "W": 3, "Zn": 8, "Zr": 5}, "density_g_per_cm3": 6.273, "youngs_modulus_gpa": 120.416, "mean_coordination": 5.657, "mean_bond_length_angstrom": 2.051, "formation_energy_ev_per_atom": -2.079, "static_dielectric_constant": 15.869, "refractive_index": 2.099, "tauc_gap_ev": 3.263, "bulk_modulus_gpa": 113.288, "shear_modulus_gpa": 45.514, "electronic_dielectric_constant": 4.227, "hse06_gap_between_levels_at_gamma_ev": 3.075, "failures": [], "structure_from_the_learned_potential": {"cubic_cell_side_angstrom": 10.855, "positions_angstrom": {"O": [[9.66, 1.415, 4.066], [0.966, 1.253, 9.77], [8.973, 4.55, 8.98], [6.669, 3.622, 0.034], [5.577, 5.667, 5.479], [7.062, 2.001, 7.952], [4.021, 3.06, 5.63], [6.446, 7.312, 1.153], [8.218, 8.531, 6.234], [2.622, 7.484, 6.593], [4.972, 7.655, 8.339], [0.016, 10.132, 5.215], [10.752, 4.141, 0.026], [3.565, 4.987, 8.032], [1.588, 1.736, 7.084], [7.331, 1.538, 3.073], [3.492, 3.522, 10.809], [0.44, 5.535, 3.63], [4.783, 0.998, 1.858], [10.718, 10.774, 2.045], [0.766, 9.031, 10.694], [1.694, 1.973, 1.452], [8.816, 1.82, 9.714], [5.009, 8.491, 5.857], [6.637, 7.544, 3.822], [7.707, 7.456, 9.419], [0.866, 3.274, 5.108], [4.008, 2.418, 8.325], [9.463, 3.056, 6.343], [6.059, 4.777, 3.061], [1.841, 9.769, 7.761], [0.501, 5.092, 7.009], [8.557, 5.17, 1.259], [2.469, 9.97, 1.871], [2.734, 5.255, 5.503], [9.465, 0.546, 7.167], [5.149, 5.758, 10.561], [8.398, 5.622, 6.34], [9.329, 2.159, 1.38], [1.838, 6.505, 9.482], [0.112, 7.409, 5.763], [6.73, 3.201, 5.72], [8.493, 9.819, 3.633], [6.95, 10.356, 8.02], [0.403, 8.191, 3.269], [1.774, 6.619, 1.568], [3.273, 3.695, 2.886], [5.431, 9.506, 2.653], [2.651, 9.037, 4.515], [3.64, 6.593, 3.603], [1.663, 0.968, 4.322], [5.909, 0.396, 5.326], [8.747, 4.379, 4.012], [5.844, 9.611, 10.626], [10.223, 7.305, 8.51], [9.21, 10.029, 9.56], [1.406, 3.827, 8.837], [10.621, 6.664, 0.098], [4.08, 0.177, 7.198], [9.054, 8.113, 1.373], [3.127, 0.101, 10.382], [9.002, 6.922, 3.763], [7.94, 10.513, 1.317], [3.583, 8.17, 0.12], [6.168, 4.734, 8.071]], "Sn": [[7.831, 3.829, 7.368], [5.784, 7.718, 10.094], [4.829, 4.074, 9.39], [7.362, 5.802, 4.469], [10.157, 6.477, 2.141], [9.621, 8.588, 4.817], [1.527, 3.056, 10.635], [2.611, 0.723, 8.504], [1.262, 0.097, 0.555], [4.273, 4.684, 4.232], [10.273, 4.737, 5.329], [3.314, 9.399, 6.393], [7.349, 8.728, 2.323], [8.765, 3.515, 10.806], [4.368, 10.126, 0.95], [0.039, 5.35, 9.029], [6.507, 5.296, 1.184], [1.217, 10.079, 3.515], [9.417, 8.19, 10.254]], "W": [[8.868, 0.764, 2.409], [1.889, 7.532, 0.087], [8.357, 0.473, 8.54]], "Zn": [[8.086, 2.622, 4.533], [3.947, 2.57, 1.535], [0.808, 8.11, 7.441], [4.779, 8.086, 3.896], [5.688, 0.526, 3.465], [8.363, 7.185, 7.582], [1.77, 2.658, 3.442], [6.611, 9.593, 6.186]], "Zr": [[4.393, 6.438, 6.961], [2.279, 3.729, 6.891], [5.37, 1.859, 6.605], [0.022, 1.359, 5.738], [1.823, 6.944, 4.512]]}}, "structure_relaxed_by_dft": {"cubic_cell_side_angstrom": 10.85, "positions_angstrom": {"O": [[9.651, 1.394, 4.075], [0.957, 1.252, 9.766], [8.974, 4.542, 8.98], [6.653, 3.613, 0.033], [5.581, 5.669, 5.476], [7.064, 1.992, 7.946], [4.015, 3.064, 5.638], [6.446, 7.315, 1.144], [8.21, 8.519, 6.221], [2.625, 7.467, 6.596], [4.963, 7.684, 8.332], [0.02, 10.124, 5.222], [10.743, 4.141, 0.041], [3.576, 4.975, 8.025], [1.591, 1.736, 7.089], [7.316, 1.527, 3.08], [3.479, 3.54, 10.8], [0.441, 5.53, 3.631], [4.79, 1.01, 1.839], [10.708, 10.773, 2.043], [0.766, 9.022, 10.698], [1.709, 1.965, 1.449], [8.807, 1.822, 9.724], [5.008, 8.48, 5.842], [6.637, 7.541, 3.812], [7.702, 7.462, 9.419], [0.862, 3.264, 5.114], [4.02, 2.403, 8.333], [9.464, 3.061, 6.345], [6.057, 4.778, 3.052], [1.848, 9.75, 7.772], [0.51, 5.096, 7.01], [8.541, 5.177, 1.246], [2.466, 9.954, 1.864], [2.732, 5.25, 5.493], [9.469, 0.545, 7.174], [5.143, 5.762, 10.544], [8.395, 5.622, 6.335], [9.315, 2.175, 1.397], [1.839, 6.51, 9.475], [0.112, 7.394, 5.753], [6.714, 3.207, 5.717], [8.5, 9.819, 3.623], [6.956, 10.337, 8.013], [0.4, 8.188, 3.257], [1.767, 6.61, 1.573], [3.269, 3.701, 2.888], [5.421, 9.502, 2.643], [2.646, 9.026, 4.519], [3.64, 6.585, 3.594], [1.667, 0.962, 4.328], [5.903, 0.394, 5.326], [8.747, 4.375, 4.009], [5.846, 9.627, 10.616], [10.208, 7.302, 8.498], [9.227, 10.039, 9.576], [1.396, 3.828, 8.835], [10.624, 6.664, 0.092], [4.07, 0.177, 7.186], [9.048, 8.108, 1.367], [3.127, 0.1, 10.37], [9.0, 6.919, 3.755], [7.931, 10.513, 1.313], [3.597, 8.168, 0.12], [6.17, 4.745, 8.07]], "Sn": [[7.828, 3.83, 7.365], [5.777, 7.73, 10.087], [4.839, 4.064, 9.391], [7.364, 5.8, 4.465], [10.162, 6.482, 2.137], [9.618, 8.582, 4.815], [1.517, 3.056, 10.633], [2.607, 0.712, 8.499], [1.253, 0.097, 0.554], [4.276, 4.681, 4.232], [10.272, 4.74, 5.329], [3.319, 9.381, 6.396], [7.347, 8.727, 2.316], [8.756, 3.518, 10.811], [4.367, 10.132, 0.946], [0.032, 5.354, 9.023], [6.492, 5.299, 1.175], [1.219, 10.071, 3.513], [9.417, 8.191, 10.244]], "W": [[8.859, 0.76, 2.418], [1.901, 7.531, 0.091], [8.35, 0.475, 8.546]], "Zn": [[8.078, 2.616, 4.536], [3.932, 2.576, 1.529], [0.816, 8.093, 7.438], [4.773, 8.084, 3.884], [5.666, 0.526, 3.464], [8.352, 7.186, 7.579], [1.777, 2.661, 3.455], [6.611, 9.584, 6.176]], "Zr": [[4.411, 6.433, 6.965], [2.276, 3.731, 6.894], [5.363, 1.853, 6.605], [0.02, 1.35, 5.747], [1.829, 6.936, 4.508]]}}, "run_times": ["r²SCAN response to a field in our DFT code, 4 runs (100 atoms): 30 to 32 s each on one H100."]}